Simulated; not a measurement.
{"formula": "TiW3N4", "space_group": "Pm-3m", "property": "phonon spectrum", "method": {"name": "harmonic phonons by finite displacements in r²SCAN", "program": "Our DFT code for the forces and phonopy 4.13 for the interpolation, with our own scripts for the force constants and sums", "known_error": "In our tests of r²SCAN, 11 of 136 crystals with a measured structure had an imaginary mode, and in 7 crystals whose lowest mode was at 20i to 73i cm⁻¹, VASP's lay within 9 cm⁻¹ of it."}, "notes": ["The force constants are from frozen waves at 5 distinct wavevectors, on a superlattice that is at least 12 Å across.", "The electrons are smeared by 0.15 eV, which weakens any anomaly that comes from the Fermi surface.", "The zone's boundary is listed only where a wave doubles the cell.", "In a metal an imaginary mode can depend on the functional: in our test on a compound without moments, one of about 70i cm⁻¹ in r²SCAN was a real 75 in PBEsol.", "The k-points can move a metal's low modes far: in our tests a denser mesh raised one by half in one metal, and made a large imaginary one real in another.", "The dispersion's lines are in the reciprocal axes of the conventional cell, and run from Γ up to the wave that doubles the primitive cell. A point with * is interpolated, which is least sure for the lowest branches, and can make a real mode imaginary.", "A negative frequency is an imaginary one.", "The values leave out spin–orbit coupling."], "caution": "Some of these results are doubtful; see the notes after them.", "values": {"has_imaginary_modes": true, "most_imaginary_frequency_cm-1": -367, "most_imaginary_at": "Γ", "highest_frequency_cm-1": 604, "optical_frequencies_at_gamma_cm-1": [-367, -367, -367, -242, -242, -242, -221, -221, -221, 207, 207, 207, 356, 356, 356, 416, 416, 416, 425, 425, 425], "frequencies_at_zone_boundary_cm-1": {"X": [-343, -343, -256, -256, -132, -132, -75, -75, 100, 105, 110, 187, 197, 197, 318, 318, 398, 398, 406, 406, 501, 584, 602, 603], "M": [-321, -179, -179, -158, 92, 93, 98, 98, 130, 134, 146, 151, 151, 315, 368, 368, 481, 482, 544, 564, 564, 590, 593, 593], "R": [85, 85, 85, 97, 97, 97, 99, 99, 143, 143, 143, 155, 449, 460, 460, 529, 529, 529, 547, 547, 547, 577, 577, 577]}, "dispersion_cm-1": {"(ζ, 0, 0)": {"ζ = 0": [-367, -367, -367, -242, -242, -242, -221, -221, -221, 0, 0, 0, 207, 207, 207, 356, 356, 356, 416, 416, 416, 425, 425, 425], "ζ = 1/8*": [-356, -356, -312, -240, -240, -216, -213, -213, -193, -24, -24, 57, 217, 217, 286, 355, 355, 391, 417, 417, 423, 423, 449, 450], "ζ = 1/4*": [-341, -341, -242, -242, -192, -187, -187, -130, -122, -43, -43, 98, 225, 225, 346, 346, 413, 413, 418, 418, 421, 464, 514, 520], "ζ = 3/8*": [-339, -339, -251, -251, -151, -151, -62, -62, -27, 56, 89, 151, 211, 211, 328, 328, 403, 403, 411, 411, 485, 550, 578, 581], "ζ = 1/2": [-343, -343, -256, -256, -132, -132, -75, -75, 100, 105, 110, 187, 197, 197, 318, 318, 398, 398, 406, 406, 501, 584, 602, 603]}, "(ζ, ζ, 0)": {"ζ = 0": [-367, -367, -367, -242, -242, -242, -221, -221, -221, 0, 0, 0, 207, 207, 207, 356, 356, 356, 416, 416, 416, 425, 425, 425], "ζ = 1/8*": [-345, -302, -302, -234, -220, -209, -209, -186, -184, -37, 44, 61, 225, 289, 299, 354, 386, 393, 417, 421, 446, 448, 450, 452], "ζ = 1/4*": [-309, -217, -187, -186, -171, -142, -135, -79, -74, -59, 70, 111, 232, 341, 407, 408, 421, 430, 454, 464, 503, 509, 519, 520], "ζ = 3/8*": [-301, -207, -178, -120, -27, 35, 43, 69, 91, 115, 118, 146, 182, 322, 383, 383, 469, 471, 537, 538, 543, 568, 574, 575], "ζ = 1/2": [-321, -179, -179, -158, 92, 93, 98, 98, 130, 134, 146, 151, 151, 315, 368, 368, 481, 482, 544, 564, 564, 590, 593, 593]}, "(ζ, ζ, ζ)": {"ζ = 0": [-367, -367, -367, -242, -242, -242, -221, -221, -221, 0, 0, 0, 207, 207, 207, 356, 356, 356, 416, 416, 416, 425, 425, 425], "ζ = 1/8*": [-292, -292, -291, -215, -215, -195, -183, -183, -179, 38, 38, 62, 296, 296, 310, 385, 385, 395, 446, 446, 446, 449, 452, 452], "ζ = 1/4": [-175, -175, -142, -96, -96, -86, -86, -82, -63, 61, 61, 121, 419, 419, 428, 453, 453, 469, 498, 498, 503, 516, 516, 516], "ζ = 3/8*": [18, 18, 70, 75, 82, 82, 93, 93, 101, 101, 129, 143, 447, 451, 451, 525, 525, 526, 530, 530, 539, 562, 562, 563], "ζ = 1/2": [85, 85, 85, 97, 97, 97, 99, 99, 143, 143, 143, 155, 449, 460, 460, 529, 529, 529, 547, 547, 547, 577, 577, 577]}}, "density_of_states": {"bin_width_cm-1": 40, "percent_of_modes": [2, 5, 9, 5, 1, 2, 1, 1, 4, 4, 9, 9, 6, 6, 8, 0], "percent_imaginary": 27.9}, "mean_frequency_cm-1": null, "zero_point_energy_meV_per_atom": null, "vibrational_entropy_J_per_K_mol_atoms": null, "isochoric_heat_capacity_J_per_K_mol_atoms": null}, "structure": {"cell": {"a": 4.305}, "sites": [["Ti", "1a", 0, 0, 0], ["W", "3c", 0, 0.5, 0.5], ["N", "1b", 0.5, 0.5, 0.5], ["N", "3d", 0.5, 0, 0]], "relaxed_in": "r²SCAN", "starting_structure": "an ordered model of a disordered alloy, made by putting other elements into a structure from the Materials Project or the Crystallography Open Database and relaxing it with the learned potential PET-OMat"}, "ground_state": {"method": "r²SCAN", "program": "our DFT code", "energy_above_hull_meV_per_atom": 534, "magnetic_order": "none"}, "notes_on_the_results": {"notes": ["The imaginary modes weren't calculated again with more k-points, although too few can make one where the bands are steep.", "There are imaginary modes at 4 of the 5 wavevectors that were calculated. The lowest calculated mode is 367i cm⁻¹ at Γ. It has 51% of its kinetic energy on W and 49% on N. N moves furthest. So the crystal, as calculated, would distort at 0 K.", "The sums over the modes don't count as values, since they need every mode to be real. With every imaginary mode, which is 27.9% of all, taken as a real one of the same size, the sums over the zone give a mean frequency of 294 cm⁻¹, a zero-point energy of 54.6 meV per atom, and at 298 K an entropy of 25.8 and a heat capacity of 20.4 J/(K·mol of atoms)."]}, "run_times": {"this_property": ["Our DFT code, r²SCAN single point (8 atoms, 1,024 k-points): 10 s on 4 vCPUs (AMD EPYC).", "Our DFT code, r²SCAN single point, 13 runs: from 12 s (8 atoms, 1,024 k-points) to 71 s (32 atoms, 256 k-points) on 16 vCPUs (AMD EPYC), summing to 7.7 min.", "phonopy, phonon spectrum and thermal properties from given force constants (8 atoms): 2 s on 4 vCPUs (AMD EPYC).", "phonopy, phonon density of states from given force constants (8 atoms): 2 s on 4 vCPUs (AMD EPYC).", "phonopy, phonon dispersion from given force constants (8 atoms): 2 s on 4 vCPUs (AMD EPYC).", "Together these used 2.1 vCPU-hours."]}}